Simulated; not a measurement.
{"fragment": "Ru(CO)", "formula": "RuCO", "face": "RuAl(110)", "about": "Part of a network of reactions for the thermal atomic layer deposition of RuAl on itself. The slab was cut from the crystal at rev-vdW-DF2's lattice (a = 2.993 Å), and is 6.3 Å thick, with its lowest 50% of atoms held and Al and Ru outermost. In rev-vdW-DF2 its surface energy is 42% above that of the lowest face that was tried, (100), at chemical potentials midway between those of the film's equilibria with its two neighbouring solids. In rev-vdW-DF2's tests of this slab with Cl, CO and an adatom, a finer k-mesh than the energies' moved an energy of adsorption by up to 0.007 eV (0.4%), a wider cell (where the site was the same) by 0.01 eV (0.6%), and more held layers by 0.05 eV (2.7%), where the percentages are of those energies' mean size. The clean slab has no moment in rev-vdW-DF2, but r²SCAN+rVV10 has a magnetic state that is 1 meV an atom lower, which isn't used.", "method": "Plane-wave PAW DFT. rev-vdW-DF2 made the structures and vibrations, from starts that learned potentials proposed, and r²SCAN+rVV10, optB88-vdW and RPBE are single points on those structures. optB88-vdW is close kin to rev-vdW-DF2, so their agreement shows little, and RPBE has no dispersion, so it binds large fragments too weakly. A star marks what is adsorbed. Each fragment is alone in its cell on a clean face, where a film that grows is crowded and rough. Energies are electronic, with no zero-point energy unless they say so. The slab is Al32Ru32, with its lowest 32 atoms held, in a cell of 1.01 nm² by 22.5 Å, with a dipole correction. Its k-mesh is 2×2 shifted for structures and 3×3 for energies, which are extrapolated from a Gaussian smearing of 0.2 eV. Each energy had a search for lower electronic states. rev-vdW-DF2's also tested for a magnet, and the other methods have spin only where it found one. Free molecules and solids were relaxed in rev-vdW-DF2 too, in cells and meshes of their own, and each method has one cutoff for them and the slab. Atoms count as bonded within 1.22 times the sum of their covalent radii plus 0.1 Å, and hollows of different stacking aren't told apart. Wavenumbers are with the slab held still, so by the reduced mass the stretch of a bond to one of its atoms is too low, by up to about half where that atom is much the lighter.", "search": "The learned potential PET-MAD relaxed 112 starts, which were made by docking it at random sites. It then tried 64 changes to the lowest. Another learned potential relaxed 144 more starts. DFT relaxed 5 of the proposed structures.", "known_errors": ["Against 9 binding energies of H, O and small molecules on Ru, Rh and Ir, derived from measurements, the mean absolute error was 0.33 eV (29% of the mean size) in rev-vdW-DF2, 0.49 (43%) in r²SCAN+rVV10, 0.33 (29%) in optB88-vdW and 0.29 (25%) in RPBE. In rev-vdW-DF2, all of them were too strong. RPBE's error is mostly that of NH₃ and two alkanes, which it binds too weakly or not at all. In rev-vdW-DF2, 7 differences between them of over 0.2 eV (0.61 on average) were 25% off, and 100% had the right sign. So rev-vdW-DF2 missed our pass mark (0.2 eV and 25%, with differences under 50% off and 85% right in sign). Trends between faces are barely tested. No measured case had a halogen, a precursor or a large ligand, or was on Mo or a compound.", "In all 26 whole reactions that were checked against tabulated enthalpies (of metal halides, carbonyls and RuO₄), all four methods put the way from the gaseous precursor to the film too far uphill, by a mean 1.6 to 1.9 eV a molecule (47% to 57% of the mean size). Their spread doesn't show this error, and how it's shared among the steps is unknown.", "A random 75 early fragments were searched again, about three times as hard and from another seed. In rev-vdW-DF2 that found a state over 0.1 eV lower (3% of a mean formation energy) in 6 of them, by at most 0.8 eV. The larger ones among them had had about 50 to 65 starts on PET-MAD, where later ones have 112."], "formation_energy_eV": {"reaction": "Ru(solid) + CH4(g) + H2O(g) → Ru(CO)* + 3 H2(g)", "rev-vdW-DF2": 2.51, "r²SCAN+rVV10": 2.64, "optB88-vdW": 2.42, "RPBE": 2.82, "range": "0.40 eV, 15% of their mean size (0.22 eV without RPBE)", "signs": "agree"}, "in_rev-vdW-DF2": {"bonded": "Ru to 2 Al and 2 Ru; C to 1 Al and 2 Ru; O to 1 Ru", "bonds_to_the_slab_Å": {"Ru1–Al(s)": [2.44, 2.44], "Ru1–Ru(s)": [2.54, 2.79], "C2–Ru(s)": [2.02, 2.38], "C2–Al(s)": [2.3], "O3–Ru(s)": [2.28]}, "own_bonds_Å": {"Ru1–C2": 1.98, "C2–O3": 1.25}, "bader_charge_e": -1.3, "bader_charges_e": {"Ru1": -0.53, "C2": 0.3, "O3": -1.07}, "work_function_eV": {"clean": 4.91, "with_it": 4.91}, "d_band_centre_of_the_bonded_atoms_when_clean_eV": -0.83, "largest_move_of_a_slab_atom_Å": 0.2, "wavenumbers_cm-1": "114 116 166 178 225 338 380 489 1437", "poses_and_their_eV_above_it_on_the_structures_mesh": [["Ru to 2 Al and 2 Ru; C to 1 Al and 2 Ru; O to 1 Ru", 0.0], ["Ru to 2 Al and 2 Ru", 0.01], ["Ru to 2 Al and 2 Ru; C to 1 Al and 2 Ru", 0.02], ["Ru to 2 Al and 2 Ru; C to 1 Ru", 0.09]], "structure_Å": "Ru1 0.00 0.00 1.74; C2 1.97 0.04 1.54; O3 2.88 0.56 2.21; Al(s) 0.95 1.26 -0.12; Al(s) -0.81 -1.51 0.01; Ru(s) -1.59 1.03 0.05; Ru(s) 1.80 -1.33 0.07; Ru(s) 3.55 1.07 0.09"}, "doubts": ["Some of these results are doubtful; see the notes after them."], "notes_on_the_results": {"doubts": ["In DFT 1 of its 5 starts didn't stay whole, and the lowest of those became Ru* + CO*, so this minimum may be a high and short-lived one, whose energy is no guide to how strongly the face binds it."]}, "run_times": ["a search for a fragment's poses with the learned potential PET-MAD (67 atoms): 392 s on 16 vCPUs (Intel Xeon).", "relaxations with a learned potential, and not DFT (67 atoms): 18 s on one shared H100.", "rev-vdW-DF2 relaxation of a slab, 6 runs (64 to 67 atoms): 22 to 315 s each on 16 vCPUs (AMD EPYC, Intel Xeon).", "rev-vdW-DF2 single point on a slab, with a search for lower electronic states, 4 runs (64 to 67 atoms): 40 to 566 s each on 16 vCPUs (AMD EPYC, Intel Xeon).", "r²SCAN+rVV10 single point on a slab, with a search for lower electronic states, 2 runs (64 to 67 atoms): 60 to 137 s each on 16 vCPUs (AMD EPYC, Intel Xeon).", "optB88-vdW single point on a slab, with a search for lower electronic states, 2 runs (64 to 67 atoms): 33 to 61 s each on 16 vCPUs (AMD EPYC, Intel Xeon).", "RPBE single point on a slab, with a search for lower electronic states, 2 runs (64 to 67 atoms): 19 to 22 s each on 16 vCPUs (AMD EPYC, Intel Xeon).", "rev-vdW-DF2 force constants of an adsorbate by finite differences in the DFT code (67 atoms): 164 s on 16 vCPUs (AMD EPYC)."]}